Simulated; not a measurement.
{"formula": "Zr2Pt9In", "space_group": "P4/mmm", "property": "Bader charges", "method": {"name": "r²SCAN, with Bader's analysis of the density", "program": "our DFT code", "known_error": "In our tests on over 100 crystals, our DFT code's and VASP's mean charges of an element differed by 0.01 e in the median, and by about 0.3 e at most, in perchlorates, where our DFT code's match a calculation with all the electrons."}, "notes": ["Sites are numbered by element in the order of the structure's list, and are given only where an element's atoms differ by 0.05 e or more.", "A Bader charge is not an oxidation state: in a salt it's usually smaller, and in an alloy it also counts how the atoms share the space.", "Our own script averages the atoms' charges, and gives any maximum of the density on a bond between two like atoms of a non-metal or metalloid to those atoms.", "Electrons between the atoms, as in an electride, count as an atom's unless the density has a maximum there.", "The values leave out spin–orbit coupling."], "values": {"mean_charges_e": {"Zr": 1.96, "Pt": -0.56, "In": 1.11}, "charges_of_unlike_sites_e": {"Pt1": -0.45, "Pt2": -0.63, "Pt3": -0.61, "Pt4": -0.52}, "mean_basin_volumes_Å3": {"Zr": 11.4, "Pt": 17.7, "In": 13.2}}, "structure": {"cell": {"a": 4.02, "c": 12.051}, "sites": [["Zr", "2g", 0, 0, 0.3311], ["Pt", "1c", 0.5, 0.5, 0], ["Pt", "2e", 0, 0.5, 0.5], ["Pt", "2h", 0.5, 0.5, 0.3342], ["Pt", "4i", 0, 0.5, 0.1699], ["In", "1a", 0, 0, 0]], "relaxed_in": "r²SCAN", "starting_structure": "a calculated one from the Alexandria database"}, "ground_state": {"method": "r²SCAN", "program": "our DFT code", "energy_above_hull_meV_per_atom": 0, "magnetic_order": "none"}, "run_times": {"this_property": ["Our DFT code, r²SCAN single point with Bader charges (12 atoms, 432 k-points): 37 s on 4 vCPUs (AMD EPYC)."]}}